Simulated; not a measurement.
{"title": "HF breaking the Ge–Ge chain bond of (*Ge)(*GeH)₂GeH, with H₂O as the proton's relay, on Ge(110), with one H on each top Ge atom", "sort": "cleavage of a chain bond", "process": "chemical etching, by neutral molecules or atoms in a vacuum, with no ions, light or solvent", "equation": "(*Ge)(*GeH)₂GeH + HF(g) + H₂O(g) → (*Ge)(*GeH)GeHF + *GeH₂ + H₂O(g)", "notation": "A star marks an atom that is bound to the rest of the solid, a dot a dangling bond, and (g) one molecule or atom in the gas.", "surface": "Ge(110), with one H on each top Ge atom.", "molecules": ["HF, hydrogen fluoride", "H₂O, water"], "series": [{"series": "A molecule breaks one of a surface atom's bonds (the proton's relay: H₂O; the surface: Ge(110), with one H on each top Ge atom; the site: 1; the bond: to *GeH (a chain bond); the atom's end groups: H; the atom's bonds to the solid: 3)", "what_changes": "the etchant", "here": "HF"}, {"series": "A molecule breaks one of a surface atom's bonds (the etchant: HF; the surface: Ge(110), with one H on each top Ge atom; the site: 1; the bond: to *GeH (a chain bond); the atom's end groups: H; the atom's bonds to the solid: 3)", "what_changes": "the proton's relay", "here": "H₂O"}, {"series": "A molecule breaks one of a surface atom's bonds (the etchant: HF; the proton's relay: H₂O; the surface: Ge(110), with one H on each top Ge atom; the site: 1; the atom's end groups: H; the atom's bonds to the solid: 3; the kind of bond: one to the solid)", "what_changes": "the bond", "here": "to *GeH (a chain bond)"}, {"series": "A molecule breaks one of a surface atom's bonds (the etchant: HF; the proton's relay: H₂O; the surface: Ge(110), with one H on each top Ge atom; the site: 1; the bond: to *GeH (a chain bond); the atom's bonds to the solid: 3)", "what_changes": "the atom's end groups", "here": "H"}, {"series": "A molecule breaks one of a surface atom's bonds (the etchant: HF; the proton's relay: H₂O; the atom's end groups: H; the atom's bonds to the solid: 3; the kind of bond: one to the solid)", "what_changes": "the surface and its site, and where an atom has unlike bonds the one that breaks", "here": "Ge(110), with one H on each top Ge atom; site 1; (*Ge)(*GeH)₂GeH; bond to *GeH (a chain bond)"}], "method": {"slab": "The slab was cut from the bulk crystal, with 5 atomic layers and an H-capped back. The lowest layer and its H are held. For this record DFT relaxed all but the 24 held atoms of the slab's 84 (Ge₆₀H₂₄), in a periodic cell of 12.00 by 11.31 Å at 90° (1.36 nm²) that is 25 Å high. The cell's sides and the held atoms' places were set beforehand, with our DFT code, another plane-wave PAW code.", "dft": "Plane-wave PAW DFT in VASP 6.6.1, with a cutoff of 500 eV, a 2×2 mesh of k-points shifted from Γ by 0.5 and 0.5 of a step, Gaussian smearing of 0.01 eV and a dipole correction. Each gas is one molecule in a box, at the same cutoff. The PAW datasets are VASP's F_GW_new, Ge_GW, Ge_d, H_GW and O_GW_new, whose projectors are applied in real space on slabs. Of an element's two, the one with the d shell as valence is for its atoms in the bonds that the search named, those that leave, those bound to N, O or F before the step, and a gas's. Structures were converged on r²SCAN+rVV10's own forces, to 0.03 eV/Å unless a doubt says otherwise, by our optimiser, in which a learned potential only chooses the next point. Each energy is then a single point from a fresh start, with its total moment held at a whole number. Where a closed shell on a slab had orbitals that polarise easily, or a narrow gap, a start with opposed moments was tried too, and a triplet if that won, if the gap was narrow or, in r²SCAN+rVV10, if one atom had filled and empty levels close together. A molecule with a small gap was tried at other total moments. Other methods began from r²SCAN+rVV10's moments, and on a slab kept an open shell's total. The lowest state is given, and that search can miss a lower one. The values in HSE06-D3(BJ), rev-vdW-DF2 and RPBE are such single points on r²SCAN+rVV10's structures, and not those methods' own minima or saddles. RPBE has no dispersion term, so can put a state that dispersion binds, as it does a large adsorbed molecule, far too high. The values on a finer k-mesh are single points on the same structures. Short launches in RPBE start each run, seed its spins, and print the charges of r²SCAN+rVV10's orbitals, which they then hold still. Their energies and forces, of which VASP can warn, aren't used. HSE06's exact exchange is on VASP's coarser grid (PRECFOCK = Fast), which by an estimate puts about 1% of such cases off by 0.02 to 0.05 eV, or over 10% of a small value.", "search": "Paths were searched with the potential PET-MAD (PET-MAD-S 1.6, learned from r²SCAN without spin), with D3(BJ) added. From 2 choices of reacting atoms it relaxed 162 poses with the bonds half made, tried to climb from 12 of them to saddles, and drove the bonds from 16 other starts, and found 8 paths, repeats included. 6 of the lowest paths were then tried in DFT. The record gives one that runs downhill from the gas if there is one, and otherwise the lowest, preferring those without side reactions. Each saddle has a negative curvature in DFT, and was followed down on both sides. A lower path, or another reaction altogether, may exist. Any barrier between the gas and the path's start wasn't searched for in DFT. Beside those counts, a second search from 29 new starts, with another learned potential, offered DFT two further paths. The path that is given came from it. The lowest product was also sought by a second search, from new starts.", "clusters": "A value “on a cluster” is the slab's in HSE06-D3(BJ), plus the named method's less HSE06-D3(BJ)'s on H17FGe6O, which is cut from each structure around the reacting atoms, with H on its 10 cut bonds. A gas is its own cluster. Those runs are PySCF's, all-electron and scalar-relativistic (X2C), with density fitting and no counterpoise correction. The functionals are in x2c-TZVPPall with added diffuse functions, and the VV10 and rVV10 terms are evaluated on densities that were converged without them. Whatever the cluster leaves out, such as most of a molecule's binding by dispersion, stays the hybrid's. As a test of the cut, the change from r²SCAN+rVV10 to HSE06-D3(BJ) in the barrier differs by 0.00 eV between cluster and slab, or 0% of that value. In six steps of deposition, ωB97M-V's values on a cluster lay a mean 0.07 eV (6%) from its values on the whole slab in our DFT code, mostly binding more, and 0.19 eV (25%) for one adsorption.", "zero_point_terms": "They are harmonic, from the vibrations of 15 atoms at and around the reacting bonds, with all the others held. DFT's are from central differences of 0.03 Å, which soften the turning of an X–H, so that a free H₂'s or HF's reads up to about 200i cm⁻¹. "}, "known_errors": ["Where 17 saddles from the same search were set against experiments, mostly for small molecules on silicon and metals, r²SCAN+rVV10's energy from the gas was off by 0.38 eV on average (70% of their mean size), and too low in 16. Against seven measured activation energies of eliminations from silanes, halodisilanes and germanes in the gas, r²SCAN+rVV10 with zero-point terms was off by 0.18 eV on average (8%), and missed our mark on the changes between like reactions (0.28 eV off, or about 100% of their mean size). On those molecules ωB97M-V (7%) and CCSD(T) (5%) met our marks. The highest step of one atom's removal didn't predict the measured activation energies of eight whole etches of Si and SiO₂, and missed our mark. Three of those, all by halogens or their atoms, had a stage for which no path to a stable product was found, and the other five were off by 0.8 eV on average (about 80%). These checks, and any counts of repeated searches, are from calculations in our DFT code, another code. The quickest 26 of 28 steps that were searched afresh in both codes had the same sort of outcome, though in one a search found only a part of the path. Their r²SCAN+rVV10 barriers and other energies differed by a mean 0.018 eV (under 2%), and by at most 0.05 eV but for two reaction energies (0.13 and 0.28 eV), whose searches probably found different products. The other 2 weren't compared.", "In a random 44 steps with a whole barrier, a harder search from another seed moved that by a mean 0.04 eV (3%), and lowered no highest saddle by over 0.05 eV, but in two it found only a barrier 0.3 or 0.5 eV (5 or 48%) higher. Of eight with a partial or stray path, it lowered one by 1.05 eV (75% of those barriers' mean). Of 11 with no barrier, it gave a saddle in one. ", "Energies are electronic ones, extrapolated to no smearing, with no zero-point, thermal or entropy terms and no spin–orbit coupling. They hold for this slab and coverage, and the slab's size wasn't varied for this case."], "doubts": ["Some of these results are doubtful; see the notes after them."], "reacting_bonds": {"mechanism_searched": "The reacting Ge atom gains F, and the Ge atom from which it parts gains H. The proton goes by way of H₂O, which takes it and gives up one of its own.", "site_and_mechanism": "by a relay", "bonds_to_form": ["Ge49–F85", "O87–H86", "Ge57–H88"], "bonds_to_break": ["F85–H86", "O87–H88", "Ge49–Ge57"]}, "outcome": "One saddle was found on the path.", "values": [{"quantity": "barrier", "definition": "The energy of the saddle less that of the path's start.", "eV": {"r²SCAN+rVV10": 2.08, "HSE06-D3(BJ)": 2.25, "rev-vdW-DF2": 1.96, "RPBE": 2.35, "ωB97M-V on a cluster": 2.34, "r²SCAN+rVV10 on a finer k-mesh": 2.07}, "agreement": "The slab's 3 methods with dispersion span 0.29 eV, or 14% of r²SCAN+rVV10's value.", "zero_point_term_to_add_eV": {"r²SCAN+rVV10": -0.05}}, {"quantity": "saddle's energy from the gas", "definition": "The energy of the saddle less that of the reactants apart. It's negative where the saddle lies below the gas's level.", "eV": {"r²SCAN+rVV10": 1.36, "HSE06-D3(BJ)": 1.59, "rev-vdW-DF2": 1.31, "RPBE": 2.08, "ωB97M-V on a cluster": 1.7, "r²SCAN+rVV10 on a finer k-mesh": 1.35}, "agreement": "The slab's 3 methods with dispersion agree on the sign, and span 0.28 eV, or 21% of r²SCAN+rVV10's value. RPBE, without dispersion, has the same sign as r²SCAN+rVV10.", "zero_point_term_to_add_eV": {"r²SCAN+rVV10": 0.09}}, {"quantity": "reverse barrier", "definition": "The energy of the saddle less that of the path's end.", "eV": {"r²SCAN+rVV10": 1.12, "HSE06-D3(BJ)": 1.16, "rev-vdW-DF2": 0.97, "RPBE": 1.13, "ωB97M-V on a cluster": 1.46, "r²SCAN+rVV10 on a finer k-mesh": 1.13}, "agreement": "The slab's 3 methods with dispersion span 0.19 eV, or 17% of r²SCAN+rVV10's value.", "zero_point_term_to_add_eV": {"r²SCAN+rVV10": 0.0}}, {"quantity": "adsorption energy", "definition": "The energy of the path's start less that of the reactants apart. It's negative where the gas binds, before it reacts. Only places near the reacting sites were searched.", "eV": {"r²SCAN+rVV10": -0.72, "HSE06-D3(BJ)": -0.66, "rev-vdW-DF2": -0.65, "RPBE": -0.27, "ωB97M-V on a cluster": -0.64, "r²SCAN+rVV10 on a finer k-mesh": -0.72}, "agreement": "The slab's 3 methods with dispersion agree on the sign, and span 0.07 eV, or 10% of r²SCAN+rVV10's value. RPBE, without dispersion, has the same sign as r²SCAN+rVV10.", "zero_point_term_to_add_eV": {"r²SCAN+rVV10": 0.14}}, {"quantity": "reaction energy", "definition": "The energy of the products apart less that of the reactants apart. It's negative where the step releases energy. The surface after was relaxed from this path's end, and may not be in its lowest form.", "eV": {"r²SCAN+rVV10": 0.55, "HSE06-D3(BJ)": 0.7, "rev-vdW-DF2": 0.6, "RPBE": 1.0, "ωB97M-V on a cluster": 0.54, "r²SCAN+rVV10 on a finer k-mesh": 0.53}, "agreement": "The slab's 3 methods with dispersion agree on the sign, and span 0.15 eV, or 27% of r²SCAN+rVV10's value. RPBE, without dispersion, has the same sign as r²SCAN+rVV10.", "zero_point_term_to_add_eV": {"r²SCAN+rVV10": 0.02}}, {"quantity": "reaction energy before anything leaves", "definition": "The energy of the path's end less that of the reactants apart.", "eV": {"r²SCAN+rVV10": 0.24, "HSE06-D3(BJ)": 0.43, "rev-vdW-DF2": 0.33, "RPBE": 0.96, "ωB97M-V on a cluster": 0.25, "r²SCAN+rVV10 on a finer k-mesh": 0.22}, "agreement": "The slab's 3 methods with dispersion agree on the sign, and span 0.19 eV, or 79% of r²SCAN+rVV10's value. RPBE, without dispersion, has the same sign as r²SCAN+rVV10.", "zero_point_term_to_add_eV": {"r²SCAN+rVV10": 0.08}}, {"quantity": "desorption energy of what leaves", "definition": "The energy of the products apart less that of the path's end. It includes the surface's relaxation afterwards, and no barrier to it was searched for.", "eV": {"r²SCAN+rVV10": 0.3, "HSE06-D3(BJ)": 0.27, "rev-vdW-DF2": 0.26, "RPBE": 0.04, "ωB97M-V on a cluster": 0.29, "r²SCAN+rVV10 on a finer k-mesh": 0.3}, "agreement": "The slab's 3 methods with dispersion agree on the sign, and span 0.04 eV, or 13% of r²SCAN+rVV10's value. RPBE, without dispersion, has the same sign as r²SCAN+rVV10.", "zero_point_term_to_add_eV": {"r²SCAN+rVV10": -0.06}}], "rate_constants": {"about": "log₁₀ of rates in s⁻¹ over one saddle at one site, by harmonic transition-state theory. Each takes its method's energies, and r²SCAN+rVV10's quantum vibrations of the atoms that the zero-point terms cover, with those under 50 cm⁻¹ raised to that. The spread is that of the methods with dispersion. It isn't the whole error, since tunnelling, other paths, anharmonic motion and the other atoms' entropy are left out. None is given where a barrier is too low for the theory, or from a molecule that the method binds by under 3kT. They haven't been checked against measurements, and aren't rates of growth or etching.", "tables": [{"of": "From the path's start over the saddle. The molecule can desorb instead, so this doesn't rank gases by how readily they react.", "rates": [{"celsius": 25, "log10_per_second": {"r²SCAN+rVV10": -23.3, "HSE06-D3(BJ)": -26.1, "rev-vdW-DF2": -21.2, "RPBE": -27.9, "ωB97M-V on a cluster": -27.6}, "spread_in_decades": 6.4}, {"celsius": 250, "log10_per_second": {"r²SCAN+rVV10": -8.9, "HSE06-D3(BJ)": -10.5, "rev-vdW-DF2": -7.7, "RPBE": null, "ωB97M-V on a cluster": -11.4}, "spread_in_decades": 3.7}, {"celsius": 600, "log10_per_second": {"r²SCAN+rVV10": -1.3, "HSE06-D3(BJ)": -2.3, "rev-vdW-DF2": -0.6, "RPBE": null, "ωB97M-V on a cluster": -2.8}, "spread_in_decades": 2.2}]}, {"of": "Backwards from the path's end over the saddle. The molecule can desorb instead, so this doesn't rank gases by how readily they react.", "rates": [{"celsius": 25, "log10_per_second": {"r²SCAN+rVV10": -7.6, "HSE06-D3(BJ)": -8.2, "rev-vdW-DF2": -5.1, "RPBE": null, "ωB97M-V on a cluster": -13.3}, "spread_in_decades": 8.2}, {"celsius": 250, "log10_per_second": {"r²SCAN+rVV10": 0.2, "HSE06-D3(BJ)": -0.1, "rev-vdW-DF2": 1.7, "RPBE": null, "ωB97M-V on a cluster": -3.0}, "spread_in_decades": 4.7}, {"celsius": 600, "log10_per_second": {"r²SCAN+rVV10": 4.3, "HSE06-D3(BJ)": null, "rev-vdW-DF2": null, "RPBE": null, "ωB97M-V on a cluster": 2.4}}]}]}, "notes": ["A separate search over sites and conformers found no product of this equation alone that lies more than 0.05 eV below this path's."], "states": {"about": "All of these are r²SCAN+rVV10's, unless a key names another method. An atom's number is its place in the cell, and a bonded neighbour is any atom within about 1.3 times the sum of the covalent radii, which at a saddle can be a mere contact. Energies count from the surface before the step, with any arriving gas far away. An imaginary wavenumber is from DFT's curvature along a direction that the optimiser's model gave, so its size is roughly a lower limit. Stiff vibrations are the harmonic ones above 1300 cm⁻¹, of the atoms around the reacting bonds alone. A slab's gap and edges are those of the whole thin slab at its k-points, surface states and underside included, so they aren't the material's own. Those points omit Γ, so they can overstate even the slab's gap, and serve only to compare states. Where a molecule has no bound empty level, its LUMO is a state of its box. The dipole is the whole cell's, and is positive where its positive end is on top. Bader's charges are left out where their basins were doubtful, and on a slab with covalent bonds between like atoms, where their signs can mislead. Hirshfeld's are on another scale, and are usually several times smaller. ", "in_order": [{"state": "the surface before the step", "is": "a minimum", "lengths_Å": {"Ge49–Ge57": 2.43}, "stiff_vibrations_per_cm": [2039, 2040, 2044, 2063], "bonded_neighbours_Å": {"Ge49": "H73 1.54, Ge55 2.43, Ge57 2.43, Ge45 2.44", "Ge57": "H81 1.54, Ge49 2.43, Ge51 2.43, Ge40 2.44"}, "hirshfeld_charges_e": {"Ge49": 0.06, "Ge57": 0.06}, "gap_eV": {"r²SCAN+rVV10": 2.13, "HSE06-D3(BJ)": 2.47}, "band_edges_from_the_vacuum_eV": {"r²SCAN+rVV10": {"highest_filled": -4.97, "lowest_empty": -2.84}, "HSE06-D3(BJ)": {"highest_filled": -5.13, "lowest_empty": -2.66}}, "dipole_e_Å": 0.0}, {"state": "the first arriving gas", "is": "a molecule of HF", "lengths_Å": {"F85–H86": 0.92}, "stiff_vibrations_per_cm": [4055], "bonded_neighbours_Å": {"F85": "H86 0.92", "H86": "F85 0.92"}, "hirshfeld_charges_e": {"F85": -0.22, "H86": 0.22}, "homo_lumo_gap_eV": {"r²SCAN+rVV10": 9.72, "HSE06-D3(BJ)": 10.73}}, {"state": "the second arriving gas", "is": "a molecule of H₂O", "lengths_Å": {"O87–H88": 0.96}, "stiff_vibrations_per_cm": [1629, 3778, 3882], "bonded_neighbours_Å": {"O87": "H88 0.96, H89 0.96", "H88": "O87 0.96"}, "hirshfeld_charges_e": {"O87": -0.31, "H88": 0.15}, "homo_lumo_gap_eV": {"r²SCAN+rVV10": 7.19, "HSE06-D3(BJ)": 7.95}}, {"state": "the path's start", "is": "a minimum", "energy_eV": -0.72, "lengths_Å": {"Ge49–F85": 3.51, "O87–H86": 1.63, "Ge57–H88": 3.04, "F85–H86": 0.95, "O87–H88": 0.97, "Ge49–Ge57": 2.43}, "stiff_vibrations_per_cm": [1629, 1971, 2051, 2066, 2070, 3339, 3688, 3789], "bonded_neighbours_Å": {"Ge49": "H73 1.54, Ge55 2.43, Ge57 2.43, Ge45 2.44", "Ge57": "H81 1.56, Ge51 2.43, Ge49 2.43, Ge40 2.44", "F85": "H86 0.95", "H86": "F85 0.95", "O87": "H89 0.97, H88 0.97", "H88": "O87 0.97"}, "hirshfeld_charges_e": {"Ge49": 0.06, "Ge57": 0.05, "F85": -0.24, "H86": 0.12, "O87": -0.21, "H88": 0.14}, "gap_eV": {"r²SCAN+rVV10": 2.13, "HSE06-D3(BJ)": 2.47}, "dipole_e_Å": -0.26}, {"state": "the saddle", "is": "a saddle", "energy_eV": 1.36, "lengths_Å": {"Ge49–F85": 1.91, "O87–H86": 1.07, "Ge57–H88": 2.05, "F85–H86": 1.34, "O87–H88": 1.07, "Ge49–Ge57": 3.26}, "angles_deg": {"H86–F85–Ge49": 108, "Ge57–Ge49–F85": 71, "F85–H86–O87": 161, "H88–O87–H86": 93, "O87–H88–Ge57": 160, "Ge49–Ge57–H88": 67}, "imaginary_wavenumber_per_cm": 223, "bonded_neighbours_Å": {"Ge49": "H73 1.55, F85 1.91, Ge55 2.44, Ge45 2.46", "Ge57": "H81 1.58, Ge40 2.43, Ge51 2.45", "F85": "Ge49 1.91", "H86": "O87 1.07", "O87": "H89 0.98, H86 1.07, H88 1.07", "H88": "O87 1.07"}, "hirshfeld_charges_e": {"Ge49": 0.18, "Ge57": -0.05, "F85": -0.19, "H86": 0.13, "O87": -0.12, "H88": 0.1}, "gap_eV": {"r²SCAN+rVV10": 1.74, "HSE06-D3(BJ)": 2.12}, "dipole_e_Å": 0.15}, {"state": "the path's end", "is": "a minimum", "energy_eV": 0.24, "lengths_Å": {"Ge49–F85": 1.8, "O87–H86": 0.97, "Ge57–H88": 1.53, "F85–H86": 1.87, "O87–H88": 3.0, "Ge49–Ge57": 3.72}, "stiff_vibrations_per_cm": [1635, 2056, 2084, 2098, 2111, 2119, 3674, 3836], "bonded_neighbours_Å": {"Ge49": "H73 1.54, F85 1.80, Ge45 2.43, Ge55 2.44", "Ge57": "H88 1.53, H81 1.53, Ge40 2.42, Ge51 2.43", "F85": "Ge49 1.80", "H86": "O87 0.97", "O87": "H89 0.96, H86 0.97", "H88": "Ge57 1.53"}, "hirshfeld_charges_e": {"Ge49": 0.22, "Ge57": 0.11, "F85": -0.21, "H86": 0.11, "O87": -0.29, "H88": -0.07}, "gap_eV": {"r²SCAN+rVV10": 2.08, "HSE06-D3(BJ)": 2.43}, "dipole_e_Å": -0.09}, {"state": "the surface after the step", "is": "a minimum", "lengths_Å": {"Ge49–F85": 1.78, "Ge57–H88": 1.53, "Ge49–Ge57": 3.7}, "stiff_vibrations_per_cm": [2057, 2080, 2082, 2092, 2122], "bonded_neighbours_Å": {"Ge49": "H73 1.54, F85 1.78, Ge45 2.43, Ge55 2.44", "Ge57": "H88 1.53, H81 1.54, Ge40 2.42, Ge51 2.43", "F85": "Ge49 1.78", "H88": "Ge57 1.53"}, "hirshfeld_charges_e": {"Ge49": 0.23, "Ge57": 0.11, "F85": -0.23, "H88": -0.07}, "gap_eV": {"r²SCAN+rVV10": 2.09, "HSE06-D3(BJ)": 2.44}, "band_edges_from_the_vacuum_eV": {"r²SCAN+rVV10": {"highest_filled": -5.13, "lowest_empty": -3.05}, "HSE06-D3(BJ)": {"highest_filled": -5.3, "lowest_empty": -2.87}}, "dipole_e_Å": -0.13}, {"state": "the leaving gas", "is": "a molecule of H₂O", "lengths_Å": {"O87–H86": 0.96}, "stiff_vibrations_per_cm": [1633, 3775, 3878], "bonded_neighbours_Å": {"H86": "O87 0.96", "O87": "H89 0.96, H86 0.96"}, "hirshfeld_charges_e": {"H86": 0.15, "O87": -0.31}, "homo_lumo_gap_eV": {"r²SCAN+rVV10": 7.2, "HSE06-D3(BJ)": 7.95}}]}, "structures": {"about": "Positions in Å of the reacting groups and the atoms that hold them, with the vacuum along +z. The minima and saddles are r²SCAN+rVV10's. The slab is periodic in its plane, so two bonded atoms may be printed a cell apart.", "the path's start": "Ge40 8.00 4.25 13.23; Ge45 6.00 0.01 13.24; Ge49 5.99 1.43 15.22; Ge51 10.01 1.43 15.21; Ge55 4.00 2.82 15.21; Ge57 8.00 2.80 15.18; H73 6.03 0.53 16.47; H81 8.03 3.72 16.44; F85 4.24 1.70 18.26; H86 4.90 2.38 18.36; O87 5.98 3.60 18.43; H88 6.77 3.44 17.88; H89 5.58 4.39 18.05", "the saddle": "Ge40 8.02 4.23 13.24; Ge45 6.05 -0.06 13.22; Ge49 5.45 0.98 15.37; Ge51 9.85 1.47 15.20; Ge55 3.89 2.84 15.19; Ge57 7.98 3.04 15.35; H73 4.49 -0.11 15.92; H81 8.84 4.12 16.11; F85 6.37 0.82 17.04; H86 6.25 1.99 17.70; O87 6.25 3.04 17.90; H88 6.78 3.27 17.00; H89 5.34 3.36 17.73", "the path's end": "Ge40 8.05 4.30 13.20; Ge45 5.99 -0.08 13.20; Ge49 5.45 0.88 15.37; Ge51 9.93 1.45 15.25; Ge55 3.99 2.84 15.26; Ge57 8.31 3.25 15.37; H73 4.55 -0.15 16.08; H81 8.99 4.33 16.22; F85 6.84 0.74 16.50; H86 7.86 1.53 17.86; O87 8.53 2.06 18.31; H88 6.92 3.04 15.97; H89 8.03 2.60 18.94"}, "notes_on_the_results": {"doubts": ["Another proposed path, which might be lower, came to nothing in DFT. It reacted in another way first."]}, "run_times": ["search for the step's paths with the learned potential PET-MAD and D3(BJ) (89 atoms): 1,833 s on 16 vCPUs (Intel Xeon).", "starts for a second search with the learned potential PET-MAD and D3(BJ) (89 atoms): 236 s on 8 vCPUs (AMD EPYC).", "searches for saddles and their ends with a learned potential, and not DFT (89 atoms): 122 s on one shared H100.", "single points on a second search's paths with the learned potential PET-MAD and D3(BJ) (89 atoms): 134 s on 4 vCPUs (AMD EPYC).", "search for the lowest product with the learned potential PET-MAD and D3(BJ), 2 runs (86 to 89 atoms): 234 to 261 s each on 16 vCPUs (AMD EPYC).", "first guesses at the step's saddles with the learned potential PET-MAD and D3(BJ) (86 atoms): 194 s on 16 vCPUs (AMD EPYC).", "relaxations with a learned potential, and not DFT (86 atoms): 35 s on one shared H100.", "checks of the proposed structures with the learned potential PET-MAD and D3(BJ) (86 atoms): 13 s on 8 vCPUs (AMD EPYC).", "single points of a molecule or a capped cluster in HSE06-D3(BJ), ωB97M-V, r²SCAN+rVV10, in a triple-zeta basis, in PySCF, 5 runs (20 to 25 atoms): 208 to 261 s each on 16 vCPUs (AMD EPYC, Intel Xeon).", "single points of a molecule or a capped cluster in HSE06-D3(BJ), ωB97M-V, r²SCAN+rVV10, in a triple-zeta basis, in PySCF, 3 runs (2 to 3 atoms): 10 to 13 s each on 8 vCPUs (AMD EPYC)."]}